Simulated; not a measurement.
{"formula": "GdCo9Si4", "space_group": "I4/mcm", "property": "magnetic ground state among collinear orders", "method": {"name": "r²SCAN", "program": "dft", "known_error": "On metals of V to Ni other than oxides and halides in our tests, it told rightly whether a magnet has a net moment or is an antiferromagnet in 82 of 96, made strong magnets' net moments 14% too large on average, and gave moments to 13 of 22 that have no magnetic order. Its competing phases and elements may have used any of our builds. Put on one zero, their energies agreed within 0.13 meV per atom in nine of ten, but about one magnetic run in fifty ended in another state."}, "notes": ["The moments are spins alone, and a site's is that within a sphere whose radius is about 0.4 of its atom's shortest bond.", "A label such as Co1 counts that element's sites, in the structure's order.", "The polarisation is averaged over about 0.1 eV.", "Moments that are too large can reverse the polarisation's sign, as they do in iron.", "r²SCAN puts the magnetic metals Cr, Fe and Co too low in energy beside many of their compounds, so one that has been made can seem unstable, most of all where that element is among its competing phases.", "In our tests r²SCAN made most magnetic metals' net moments too large, a few by over half. A weak moment can be several times too large, and even a large one may not be real."], "caution": "Some of these results are doubtful; see the notes after them.", "structure": {"cell": {"a": 7.657, "c": 11.545}, "sites": [["Gd", "4a", 0, 0, 0.25], ["Co", "4d", 0, 0.5, 0], ["Co", "16k", 0.0682, 0.1961, 0], ["Co", "16l", 0.1291, 0.6291, 0.3196], ["Si", "16l", 0.1674, 0.6674, 0.1248]], "relaxed_in": "r²SCAN", "starting_structure": "a calculated one from the Materials Project"}, "values": {"magnetic_order": "ferromagnetic", "kind_of_order_is_decided_in_this_method": false, "net_moment_μB_per_formula_unit": 17.11, "magnetisation_T": 1.18, "site_moments_μB": {"Gd": 6.98, "Co1": 1.24, "Co2": 1.64, "Co3": 0.83, "Si": -0.05}, "spin_polarisation_at_fermi_level_percent": 52, "list_of_orders": [{"order": "parallel spins", "energy_meV_per_magnetic_atom": 0}, {"order": "spins opposed in none of the Co1–Co2 pairs at 2.38 Å, all of the Gd–Gd pairs at 5.41 Å, half of the Co3–Gd pairs at 3.11 Å and half of the Co2–Gd pairs at 3.30 Å", "energy_meV_per_magnetic_atom": 0.2}, {"order": "Co opposed to Gd (spins opposed in none of the Co1–Co2 pairs at 2.38 Å, none of the Gd–Gd pairs at 5.41 Å, all of the Co3–Gd pairs at 3.11 Å and all of the Co2–Gd pairs at 3.30 Å)", "energy_meV_per_magnetic_atom": 0.7}]}, "measured": ["The measured magnetic order is ferrimagnetic, by magnetisation and heat capacity, at low temperature (El-Hagary et al., Journal of Physics: Condensed Matter, 2006).", "A real order can be non-collinear, or repeat over a longer distance than any of the few arrangements that are calculated.", "Measured: saturation moment per atom 0.3581 μB (polycrystal, 3 K, SQUID magnetometry)."], "ground_state": {"method": "r²SCAN", "program": "dft", "energy_above_hull_meV_per_atom": 5}, "notes_on_the_results": {"notes": ["By their coarse meshes of k-points, the list's energies can be several meV off.", "The magnetic order is undecided, since the lowest states are too close to rank with confidence. One of them has a net moment of 10.1 μB per formula unit, and the values are for another.", "This is the lowest state found from 81 collinear starts. The list's distances and energies, per Gd or Co atom, are from rougher runs with fewer k-points, on the structure relaxed from parallel spins. With the full k-points, and relaxed only where that promised a gain, the best other state lies 0.3 meV per Gd or Co atom higher. The list leaves out further states, from +22 up.", "The minority spin has a gap of 0.08 eV, with the Fermi level within 0.05 eV of its lower edge."]}}